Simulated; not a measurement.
{"formula": "Ni3CoF8", "space_group": "C222", "property": "electric field gradients and quadrupole couplings", "method": {"name": "r²SCAN+U (U = 2.4 eV on Ni and 2.3 eV on Co)", "program": "our DFT code", "known_error": "In our tests on 74 crystals, none a known magnet or with a U, 83 quadrupole couplings lay typically 10% from the measured ones, but small ones can be far off, and in four salts with nearly degenerate d orbitals Fe's Mössbauer splittings were mostly 1.6 to 3 times too large."}, "notes": ["The gradients are for atoms at rest. Vzz is the tensor's principal value of largest size. A coupling is the size of eQVzz/h, for the isotope's tabulated quadrupole moment Q (Stone, IAEA, INDC(NDS)-0833, 2021). A site's number counts its element's sites in the structure's order.", "The remaining notes are on the crystal's structure and ground state.", "In our tests on five chlorides and bromides, the gap in r²SCAN with a U was up to 1.5 eV too narrow. We have tested no fluoride, whose gap may be several eV too narrow.", "r²SCAN+U can choose the wrong magnetic order, or give one to a crystal that really has none."], "caution": "Some of these results are doubtful; see the notes after them.", "values": {"sites": {"Ni1": {"Vzz_1e21_V_per_m2": 0.42, "asymmetry": 0.05, "isotope": "61Ni", "quadrupole_coupling_size_MHz": 1.63, "highest_NQR_line_MHz": 0.815}, "Ni2": {"Vzz_1e21_V_per_m2": -1.33, "asymmetry": 0.07, "isotope": "61Ni", "quadrupole_coupling_size_MHz": 5.22, "highest_NQR_line_MHz": 2.61}, "Co": {"Vzz_1e21_V_per_m2": 8.92, "asymmetry": 0.89, "Vzz_axis": "at 47° to its shortest bond (to F)", "isotope": "59Co", "quadrupole_coupling_size_MHz": 90.6, "highest_NQR_line_MHz": 17.7}, "F1": {"Vzz_1e21_V_per_m2": -9.6, "asymmetry": 0.71}, "F2": {"Vzz_1e21_V_per_m2": -8.97, "asymmetry": 0.88}, "F3": {"Vzz_1e21_V_per_m2": -4.24, "asymmetry": 0.62}}}, "structure": {"cell": {"a": 5.431, "b": 9.196, "c": 5.979}, "sites": [["Ni", "2a", 0, 0, 0], ["Ni", "4k", 0.25, 0.25, 0.7518], ["Co", "2d", 0, 0, 0.5], ["F", "4g", 0, 0.219, 0], ["F", "4h", 0, 0.2217, 0.5], ["F", "8l", 0.2442, 0.0311, 0.7538]], "relaxed_in": "r²SCAN+U (U = 2.4 eV on Ni and 2.3 eV on Co)", "starting_structure": "a calculated one from the Alexandria database"}, "ground_state": {"method": "r²SCAN+U", "program": "our DFT code", "energy_above_hull_meV_per_atom": 100, "magnetic_order": "ferrimagnetic", "kind_of_order_is_decided_in_this_method": false}, "notes_on_the_results": {"notes": ["By Löwdin's projections, Co's d orbitals hold 7.20 electrons, and dxy + dx²−y² − (dxz + dyz)/2 − dz² is +0.32, with z along the axis of Vzz. These counts move charge from anions to cations, so they compare only between sites with like neighbours, and to about 0.03 electron. A positive imbalance makes Vzz more positive, but uneven p orbitals, which aren't counted, often outweigh it.", "The gradient at Ni1 and Ni2 is less sure than the known error says. In our repeats of gradients over 0.3 × 10²¹ V/m² that passed our other checks, our DFT code's and VASP's sizes differed by over a quarter at 17 of 48 sites of Ni and 12 of 44 of Ir, against 4% of all others.", "The gradients are those of the magnetic state, whose order, uneven filling of the orbitals or slight distortion can give a site a gradient or an asymmetry that the structure's symmetry forbids. Where it makes a site's atoms differ, the largest is given. Vzz runs from −1.33 to −0.99 at Ni2. An NQR line leaves out the hyperfine field of that order, which would split it.", "Where the asymmetry is near 1, Vzz's sign and axis say little.", "The remaining notes are on the crystal's structure and ground state.", "The magnetic order is undecided, since the lowest states are too close to rank with confidence.", "The electrons with a U may settle in several states, and this is the lowest that a search found in this cell."]}, "run_times": {"this_property": ["Our DFT code, r²SCAN+U single point with electric field gradients (12 atoms, 240 k-points, spin-polarised): 32 s on 16 vCPUs (AMD EPYC).", "Our DFT code, r²SCAN+U single point (12 atoms, 240 k-points, spin-polarised): 40 s on 16 vCPUs (AMD EPYC).", "Together these used 19 vCPU-minutes."]}}